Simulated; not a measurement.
{"subject": "Segregation of Ru to the coincidence interface of Ir(111) with N-terminated WC-type TaN(0001)", "series": ["Guests at the coincidence interface of Ir(111) with N-terminated WC-type TaN(0001), in which the guest changes", "Ru at the interfaces of Ir (fcc), in which the other material or the faces that meet changes"], "method": "Plane-wave PAW r²SCAN, at a cutoff of 570 eV, with no spin–orbit coupling, zero-point energy or entropy. The periodic cell has 184 sites and one guest for every 1.02 nm² of the interface, 10.9 Å from its images. Its size is fixed, and its second interface, whose atoms are held, is 12.8 Å away across the Ir. The learned potential PET-MAD proposed forms at the interface from 44 starts. r²SCAN relaxed 12 of those forms, mostly the likeliest to be lowest. The perfect crystal, in a cell of 108 sites, was searched likewise. The starts had the guest both on sites and in holes, and an atom that it replaces goes to the perfect crystal. A guest beside a vacancy wasn't tried, and a large one may lie lower there. Nor was it tried on the sites of the TaN or inside that, where it may lie lower. Relaxations ran to 0.015 eV/Å, looser than the program's default, on 4 k-points with a Gaussian smearing of 0.25 eV. Each energy is a single point on 25 k-points, at a smearing of 0.15 eV, with a search for lower electronic states, extrapolated to no smearing. In those the program solves a few k-points and interpolates to the rest, which isn't its default, and the search's trials take a coarser mesh. The other cells' meshes are about as dense. The other methods are such single points on r²SCAN's lowest structures, scaled to their own volume of Ir: PBEsol (480 eV, lengths × 0.9959) and RPBE (480 eV, lengths × 1.011). Neighbours are an element's atoms up to 1.25 times as far as its nearest. A segregation energy is a form's energy less that of the guest's lowest form in the perfect crystal, so a negative one means that the interface binds it. Whether the guest would dissolve or precipitate isn't tested.", "known_errors": "In our tests on 6 cases at interfaces, twice the area moved the lowest segregation energy by 0.04 eV on average (8% of the mean size, and at most 0.11 eV), and the change in the work of separation by 0.07 eV on average (8% of the mean size, and at most 0.18 eV). Harder searches on other potentials found a form over 0.05 eV lower, in the bulk or at the interface, in none of 20 random cases, and on the faces in 4 of 20. None of those tests had a compound wire or SiO2. ", "lab_check": "Too few measurements could be compared to pass or fail our segregation energies at interfaces. Against the only one, a loosely measured enthalpy at Al's interface with Al₂O₃, r²SCAN bound the guest too weakly, by 57% of the measured size.", "clean_interface": {"method": "r²SCAN", "surface_cells_of_wire_and_partner": [16, 13], "angle_between_their_shortest_lattice_vectors_deg": 13.9, "wire_strain_percent": 0, "partner_principal_strains_percent": [2.7, 2.7], "wire_thickness_A": 12.8, "partner_thickness_A": 10.0, "wire_atoms_in_a_full_layer": 16, "wire_atoms_added_at_the_interface": -3, "wires_outer_layers": [{"atoms": 13, "spacing_from_the_partners_first_layer_A": 1.84}], "pairs_across_the_interface": {"Ir-N": {"shortest_A": 1.97, "within_2.54_A": {"pairs_per_nm2": 12.7, "mean_A": 1.99}}, "Ir-Ta": {"shortest_A": 3.02, "within_3.73_A": {"pairs_per_nm2": 28.3, "mean_A": 3.42}}}, "work_of_separation_J_m2": 2.95, "parted_face": "The faces keep the interface's own arrangement or number of atoms, so they aren't both perfect.", "work_of_adhesion_against_a_perfect_face_J_m2": 2.29, "work_of_parting_one_layer_within_the_wire_J_m2": 4.73, "found_by": "learned potentials' searches over translations and the number of the wire's atoms, with the lowest forms relaxed in r²SCAN. The orientation and termination were chosen, and the interface was kept sharp."}, "in_the_perfect_crystal": [{"form": "in place of Ir", "r²SCAN": {"site_without_the_guest": {"neighbours": "12 Ir at a mean 2.72 Å", "Voronoi_volume_A3": 14.2}, "guest_to_neighbours_A": {"Ir": [2.71, 2.71, 2.71, 2.71, 2.71, 2.71, 2.71, 2.71, 2.71, 2.71, 2.71, 2.71]}, "guest_Voronoi_volume_A3": 14.0, "largest_move_of_the_host_A": 0.01, "guest_Bader_charge_e": 0.38, "guest_Hirshfeld_moment_muB": 0.0}, "PBEsol": {"guest_Hirshfeld_moment_muB": 0.0}, "RPBE": {"guest_Hirshfeld_moment_muB": 0.0}}], "at_the_interface": [{"form": "in place of Ir, 0.9 Å from the plane", "such_places_per_nm2": 0.98, "r²SCAN": {"site_without_the_guest": {"neighbours": "1 N at a mean 1.97 Å and 7 Ir at a mean 2.69 Å", "Voronoi_volume_A3": 15.5}, "guest_to_neighbours_A": {"N": [1.95], "Ir": [2.57, 2.64, 2.67, 2.67, 2.72, 2.77, 2.78]}, "guest_Voronoi_volume_A3": 15.3, "largest_move_of_the_host_A": 0.04, "guest_Bader_charge_e": 0.62, "guest_Hirshfeld_moment_muB": 0.0, "segregation_energy_eV": -0.1}, "PBEsol": {"guest_Hirshfeld_moment_muB": 0.0}, "RPBE": {"guest_Hirshfeld_moment_muB": 0.0}}, {"form": "in place of Ir, 0.9 Å from the plane", "such_places_per_nm2": 0.98, "r²SCAN": {"site_without_the_guest": {"neighbours": "1 N at a mean 1.98 Å and 8 Ir at a mean 2.73 Å", "Voronoi_volume_A3": 14.3}, "guest_to_neighbours_A": {"N": [1.96], "Ir": [2.57, 2.68, 2.71, 2.75, 2.76, 2.77, 2.79, 2.8]}, "guest_Voronoi_volume_A3": 14.1, "largest_move_of_the_host_A": 0.05, "guest_Bader_charge_e": 0.59, "guest_Hirshfeld_moment_muB": 0.0, "segregation_energy_eV": -0.06}}, {"form": "in place of Ir, 0.9 Å from the plane", "such_places_per_nm2": 0.98, "r²SCAN": {"site_without_the_guest": {"neighbours": "1 N at a mean 2.00 Å and 7 Ir at a mean 2.72 Å", "Voronoi_volume_A3": 15.0}, "guest_to_neighbours_A": {"N": [1.99], "Ir": [2.61, 2.64, 2.69, 2.69, 2.75, 2.78, 2.87]}, "guest_Voronoi_volume_A3": 14.7, "largest_move_of_the_host_A": 0.04, "guest_Bader_charge_e": 0.59, "guest_Hirshfeld_moment_muB": 0.0, "segregation_energy_eV": -0.05}}, {"form": "in place of Ir, 0.9 Å from the plane", "such_places_per_nm2": 0.98, "r²SCAN": {"site_without_the_guest": {"neighbours": "1 N at a mean 1.99 Å and 8 Ir at a mean 2.72 Å", "Voronoi_volume_A3": 14.0}, "guest_to_neighbours_A": {"N": [1.98], "Ir": [2.62, 2.68, 2.71, 2.71, 2.73, 2.74, 2.76, 2.79]}, "guest_Voronoi_volume_A3": 13.8, "largest_move_of_the_host_A": 0.04, "guest_Bader_charge_e": 0.57, "guest_Hirshfeld_moment_muB": 0.0, "segregation_energy_eV": -0.05}}, {"form": "in place of Ir, 0.9 Å from the plane", "such_places_per_nm2": 0.98, "r²SCAN": {"site_without_the_guest": {"neighbours": "1 N at a mean 1.99 Å and 9 Ir at a mean 2.71 Å", "Voronoi_volume_A3": 13.4}, "guest_to_neighbours_A": {"N": [1.98], "Ir": [2.62, 2.64, 2.69, 2.7, 2.71, 2.71, 2.73, 2.74, 2.79]}, "guest_Voronoi_volume_A3": 13.2, "largest_move_of_the_host_A": 0.03, "guest_Bader_charge_e": 0.58, "guest_Hirshfeld_moment_muB": 0.0, "segregation_energy_eV": -0.02}}, {"form": "in place of Ir, 1.0 Å from the plane", "such_places_per_nm2": 0.98, "r²SCAN": {"site_without_the_guest": {"neighbours": "1 N at a mean 1.98 Å and 9 Ir at a mean 2.71 Å", "Voronoi_volume_A3": 13.3}, "guest_to_neighbours_A": {"N": [1.98], "Ir": [2.62, 2.63, 2.65, 2.67, 2.71, 2.72, 2.72, 2.73, 2.8]}, "guest_Voronoi_volume_A3": 13.1, "largest_move_of_the_host_A": 0.03, "guest_Bader_charge_e": 0.59, "guest_Hirshfeld_moment_muB": 0.0, "segregation_energy_eV": -0.01}}], "lowest_form": {"segregation_energy_eV": {"r²SCAN": -0.1, "PBEsol": -0.09, "RPBE": -0.08}, "agreement": "The methods agree on the sign. In r²SCAN, PBEsol and RPBE the interface binds the guest. They span 0.02 eV, or 20% of the largest."}, "cohesion": {"method": "The cell is parted between its two materials by 13 Å of vacuum, with a dipole correction, and relaxed. The change in the work of separation is the guest's energy on the faces less that in its lowest form at the interface (Rice and Wang's measure), so a positive one strengthens it and a negative one embrittles it. This is ideal brittle parting, with no plasticity, and it matters only as far as the guest gathers there. r²SCAN relaxed 8 of the potential's forms on the faces. Some places that would also draw an added Ir atom out of the perfect crystal aren't counted for an added guest. The two materials stay joined at the cell's second interface.", "lab_check": "This sort missed its lab check, of the sign of a guest's effect on adhesion. With the guest in the lowest form that counted on either face, r²SCAN (in some cases r²SCAN+rVV10) had the right sign in 12 of 13 cases where it lowers a measured adhesion, and in 6 of 11 where it raises one (3 of 11 before we found values on oxides' faces unsound, and stopped counting them). With the guest kept on the wire's face those were 9 of 13 and 9 of 11. Most of the measurements are loose, and a bare face can be far more reactive than a real one.", "doubts": ["Some of these results are doubtful; see the notes after them."], "with_the_guest_on_the_face_of_the_wire": {"form": "in place of Ir, 2.2 Å beneath the outermost plane of the face of Ir", "r²SCAN": {"site_without_the_guest": {"neighbours": "12 Ir at a mean 2.70 Å", "Voronoi_volume_A3": 13.9}, "guest_to_neighbours_A": {"Ir": [2.59, 2.63, 2.65, 2.67, 2.68, 2.69, 2.7, 2.71, 2.71, 2.71, 2.74, 2.76]}, "guest_Voronoi_volume_A3": 13.7, "largest_move_of_the_host_A": 0.02, "guest_Bader_charge_e": 0.44, "guest_Hirshfeld_moment_muB": 0.0, "change_in_work_function_eV": -0.02, "segregation_energy_eV": -0.1}, "PBEsol": {"guest_Hirshfeld_moment_muB": 0.0}, "RPBE": {"guest_Hirshfeld_moment_muB": 0.0}, "change_in_work_of_separation_eV_per_guest": {"r²SCAN": 0.0, "PBEsol": 0.0, "RPBE": -0.01}, "at_this_coverage": {"r²SCAN": {"J_m2": 0.0, "percent_of_the_clean_work": 0.0}}, "agreement": "In r²SCAN, PBEsol and RPBE the value is within 0.05 eV of zero."}, "with_the_guest_on_the_face_of_the_other_material": {"form": "added, 0.9 Å beyond the outermost plane of the face of TaN", "r²SCAN": {"guest_to_neighbours_A": {"N": [1.98, 1.98, 1.98], "Ta": [2.67, 2.67, 2.67]}, "largest_move_of_the_host_A": 0.08, "guest_Bader_charge_e": 0.76, "guest_Hirshfeld_moment_muB": 1.27, "change_in_work_function_eV": -0.78, "segregation_energy_eV": 1.12}, "PBEsol": {"guest_Hirshfeld_moment_muB": 0.0}, "RPBE": {"guest_Hirshfeld_moment_muB": 0.37}, "change_in_work_of_separation_eV_per_guest": {"r²SCAN": 1.22, "PBEsol": 1.2, "RPBE": 1.22}, "at_this_coverage": {"r²SCAN": {"J_m2": 0.19, "percent_of_the_clean_work": 6.5}}, "agreement": "The methods agree on the sign. In r²SCAN, PBEsol and RPBE it raises the work of this parting, which isn't the easiest. They span 0.02 eV, or 2% of the largest."}, "notes_on_the_results": {"doubts": ["So its faces are metastable, and the value of a guest that disturbs them is unsure by up to about 0.5 eV."]}}, "structure": {"about": "The lowest form at the interface, relaxed in r²SCAN, in Å, from the guest outwards. The interface is normal to z.", "cell": [[10.875, 0.0, 0.0], [-5.437, 9.418, 0.0], [-0.442, 0.39, 22.833]], "atoms": "Ru 0.00 0.00 0.00; N -0.04 -0.76 1.80; Ir -0.14 -1.46 -2.12; Ir 2.64 0.12 -0.06; Ir 1.23 0.89 -2.20; Ir 1.16 2.41 -0.05; Ir -1.48 0.86 -2.11; Ir -1.54 2.29 0.05; Ir 1.42 -2.39 0.01; N 0.87 2.10 1.90; N -2.08 1.39 1.76; Ta 1.20 0.39 3.01; Ta -1.73 -0.33 2.91; N 2.88 -0.04 1.90; Ir 2.60 -1.46 -2.18; N -2.98 -1.56 1.72; Ir -2.83 -1.40 -2.17; Ta 0.38 -2.49 2.94; Ir -0.18 3.27 -2.17; Ta -0.86 2.58 2.97; N 2.04 -3.01 1.79; N -0.83 -3.76 1.79; Ir -4.00 -1.92 0.01; Ir -0.32 -4.49 0.01; N -0.04 -0.82 4.46; Ir 1.20 -3.80 -2.16; Ir -1.54 -3.75 -2.14; Ir 1.22 -0.64 -4.40; Ir 3.95 0.96 -2.20; Ir 3.88 2.56 -0.05; Ir 4.12 -2.16 0.02; Ir -1.49 -0.64 -4.38; Ir 2.53 3.31 -2.19; Ir -0.14 1.71 -4.39; Ta 3.29 -1.80 2.96; Ir -4.17 0.98 -2.17; N -1.28 4.28 1.78; Ir -2.84 3.28 -2.16; Ta 2.08 3.28 3.05; Ir -4.21 2.69 -0.01; N 0.80 2.08 4.50; Ta -2.51 -3.22 2.93; N 3.76 2.76 1.91; N -2.13 1.35 4.44; Ta -3.78 1.82 2.93; Ta 4.17 1.10 3.03; Ir -0.15 -2.99 -4.38; N 2.90 -0.10 4.48; Ir 2.59 1.73 -4.41; N -5.10 0.59 1.85; Ir -2.84 1.72 -4.39; Ir -5.49 0.28 -0.07; N -2.95 -1.55 4.43; Ta -4.62 -1.10 2.95; N 2.07 -2.99 4.44; N -4.17 3.52 1.79; N 4.95 -2.28 1.83; N -0.85 -3.71 4.44; Ir 3.92 -3.78 -2.17; Ir 2.58 -3.00 -4.39; Ir 5.34 -1.36 -2.17; Ir 3.95 -0.63 -4.41; Ta 1.22 0.39 5.88; Ir -2.86 -2.97 -4.38; Ta -1.70 -0.34 5.85; Ir 1.21 4.09 -4.39; Ir -4.21 -0.62 -4.40; Ir -1.50 4.08 -4.38; N -1.28 4.24 4.45; Ta -2.94 4.74 2.96; Ta 0.39 -2.51 5.84; Ta -0.86 2.55 5.87; N 3.75 2.80 4.50; Ir -0.13 0.14 -6.63; N -5.03 0.62 4.46; Ir -5.58 3.32 -2.18; Ir 5.03 -4.69 0.02; Ta 3.32 -1.79 5.84; Ta 2.07 3.28 5.89; N -4.20 3.52 4.44; N 5.00 -2.29 4.44; Ir 1.22 -2.22 -6.62; Ir 2.57 0.14 -6.61; Ir -1.49 -2.21 -6.60; Ta -2.53 -3.24 5.85; Ir 1.21 2.51 -6.60; Ir -2.84 0.16 -6.60; Ta -3.79 1.83 5.85; Ir -1.49 2.50 -6.62; Ta 4.17 1.11 5.87; Ir -5.56 1.73 -4.40; N -0.04 -0.81 7.26; Ir -4.21 4.08 -4.38; Ta 5.43 -3.98 2.97; Ir 5.29 -2.98 -4.38; Ta -4.62 -1.07 5.84; N 0.82 2.07 7.30; Ta -5.84 4.01 2.97; N -2.12 1.35 7.29; N 2.91 -0.09 7.25; Ir 6.61 -3.72 -2.14; N -2.95 -1.55 7.26; Ir 3.93 -2.21 -6.62; Ir -0.13 -4.57 -6.63; Ta -2.95 4.73 5.84; Ir 3.94 2.51 -6.59; N 2.05 -2.99 7.22; N -0.87 -3.71 7.25; Ir -4.20 2.50 -6.63; Ir 2.59 -4.57 -6.63; Ir 5.31 0.16 -6.62; N -1.29 4.23 7.25; N 7.18 -4.51 1.87; N -5.02 0.63 7.25; Ta 1.26 0.41 8.77; Ta 5.42 -3.97 5.85; Ta -1.71 -0.33 8.78; Ir 1.22 0.92 -8.82; Ir -0.14 -1.46 -8.84; Ir -1.48 0.94 -8.83; Ir 7.80 -4.54 -0.01; Ta 0.38 -2.48 8.72; N 5.00 -2.28 7.23; N -4.21 3.53 7.25; Ir -6.94 4.09 -4.38; Ta -0.87 2.55 8.77; Ta -5.88 4.01 5.86; Ir 2.56 -1.45 -8.84; Ir -2.87 -1.40 -8.83; Ir -0.10 3.31 -8.83; Ta 3.33 -1.79 8.69; N 7.09 -4.45 4.48; Ta 2.10 3.26 8.78; Ir 5.30 -4.55 -6.62; Ir 6.65 -2.19 -6.61; Ta -2.55 -3.26 8.74; Ir 3.90 0.92 -8.82; Ir -1.49 -3.76 -8.81; Ir 1.24 -3.82 -8.84; Ta -3.80 1.86 8.76; Ir 2.58 3.30 -8.79; Ta 4.20 1.11 8.73; Ir -2.82 3.26 -8.85; Ir -4.23 0.94 -8.86; N 0.03 -0.77 9.89; Ta -4.61 -1.10 8.72; N 0.86 2.08 10.00; N -2.19 1.40 9.97; N 3.03 -0.13 9.86; Ta -2.98 4.75 8.70; Ir 5.29 -1.40 -8.84; Ir 3.96 -3.77 -8.86; N 2.07 -2.92 9.83; N -2.99 -1.64 9.91; N -7.12 2.80 7.27; N -0.86 -3.62 9.90; N -1.37 4.27 9.86; Ir -5.56 3.26 -8.79; Ta 5.39 -4.00 8.72; N -5.00 0.54 9.87; Ir -1.50 -0.62 -10.96; N 7.09 -4.46 7.26; Ir -0.09 1.70 -11.00; Ir 1.14 -0.75 -11.09; N 4.96 -2.33 9.83; Ta -5.90 4.03 8.73; Ir 8.01 -4.54 -6.60; N -4.24 3.66 9.89; Ir 2.47 1.74 -11.04; Ir -0.12 -3.16 -11.07; Ir -2.74 1.68 -11.14; Ir 6.67 -3.72 -8.83; Ir 3.84 -0.63 -11.01; Ir 2.59 -3.07 -11.02; Ir -2.82 -2.86 -11.09; Ir -1.38 4.06 -11.03; Ir 1.33 4.20 -11.00; Ir -4.30 -0.51 -11.08; Ir -4.13 3.92 -11.03; N -7.00 2.76 9.94; Ir -5.75 1.76 -11.02; Ir 5.32 -2.93 -11.02; N 6.97 -4.52 9.90; Ir -6.92 4.07 -10.88"}, "run_times": ["relaxations with the learned potential PET-MAD, which propose the guest's sites, 3 runs (108 to 184 atoms): 123 to 244 s each on 16 vCPUs (AMD EPYC, Intel Xeon).", "r²SCAN relaxation, 4 runs (108 to 109 atoms): 135 to 591 s each on 8 vCPUs (AMD EPYC).", "r²SCAN single point, with a search for lower electronic states, in the DFT code, 2 runs (108 to 184 atoms): 302 to 2,408 s each on 16 vCPUs (AMD EPYC).", "r²SCAN single point, with a search for lower electronic states, in the DFT code, 2 runs (108 to 184 atoms): 52 to 321 s each on one H200.", "PBEsol stresses of the perfect crystal, for its lattice, in the DFT code (1 atoms): 5 s on 16 vCPUs (AMD EPYC).", "PBEsol single point, with a search for lower electronic states, in the DFT code (108 atoms): 148 s on 16 vCPUs (Intel Xeon).", "PBEsol single point, with a search for lower electronic states, in the DFT code, 3 runs (108 to 184 atoms): 21 to 45 s each on one H200.", "RPBE stresses of the perfect crystal, for its lattice, in the DFT code (1 atoms): 5 s on 16 vCPUs (AMD EPYC).", "RPBE single point, with a search for lower electronic states, in the DFT code (108 atoms): 572 s on 16 vCPUs (Intel Xeon).", "RPBE single point, with a search for lower electronic states, in the DFT code, 3 runs (108 to 184 atoms): 22 to 53 s each on one H200.", "r²SCAN relaxation, 10 runs (184 to 185 atoms): 431 to 764 s each on 16 vCPUs (AMD EPYC, AMD EPYC 9755, Intel Xeon, Intel Xeon 6975P-C).", "r²SCAN relaxation, 14 runs (184 to 185 atoms): 16 to 59 s each on one H100.", "r²SCAN single point, with a search for lower electronic states, in the DFT code, 11 runs (184 to 185 atoms): 70 to 383 s each on one H100.", "PBEsol single point, with a search for lower electronic states, in the DFT code, 4 runs (184 to 185 atoms): 34 to 64 s each on one H100.", "RPBE single point, with a search for lower electronic states, in the DFT code, 4 runs (184 to 185 atoms): 37 to 124 s each on one H100.", "r²SCAN relaxation (184 atoms): 28 s on one H200."]}